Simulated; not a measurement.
{"material": "Pm-3m Pd₃Sn(100) on Pmmn Cu₃Ge(001)", "family": "joints between two conductors", "design": {"substrate": "Cu3Ge", "film": "Pd3Sn", "fit": 1}, "method": "One abrupt interface between two stoichiometric slabs in vacuum, at 0 K, with the film strained to the substrate. Indices are on the axes of each space group's standard setting. Each crystal was relaxed beforehand in r²SCAN+rVV10 in VASP. The learned potential PET-MAD ranked its faces and endings, and with D3 chose the arrangement, and but for magnetic metals and some other magnets set the film's thinning and inner displacements and each slab's far face, which DFT holds as they are. r²SCAN+rVV10 in our DFT code (PAW, 480 eV, dipole correction) relaxed up to 6 Å on each side of the interface, and the same atoms of each slab alone, for up to three pairs of endings. The values are those of the pair with the highest work of separation less the cost of its two cuts, which is the potential's less what the bare slabs gain in DFT.", "check_against_measurements": {"summary": "The works were compared with published values for 30 pairs. The 6 pairs of solid elements, whose values rest on estimated surface energies, were 0.27 J/m² off (root mean square), but the 24 of a metal on a carbide, nitride or boride, mostly measured as liquid drops and then raised by 28% (the median by which the solid metals' calculated surface energies exceed their liquids' measured surface tensions), were 1.3 J/m² too high on average, and their differences hardly beat predicting none (1.15 against 1.26 J/m²). The work functions of 41 faces, nearly all of elements, were 0.31 eV off, and 0.11 eV too low on average. Works between other compounds, and the distance, are unchecked. About a fifth of the library was added after this comparison: most of its magnets, ordered alloys and semimetals, every crystal of over 24 atoms, and those with Pr, Nd or a noble gas.", "properties": {"work of separation": {"bar": "missed, with an error in a change of 1.18 J/m², against a bar of 0.45 and 1.44 for predicting no change", "least_change_taken_as_resolved": "1.45 J/m²"}, "contact potential": {"bar": "missed, with an error in a change of 0.41 eV, against a bar of 0.30 and 0.82 for predicting no change", "least_change_taken_as_resolved": "0.45 eV"}}}, "warnings": ["Nothing tests how far the two crystals would react in time, or whether this interface could be grown. Other faces, endings or oxygen contents can give very different values."], "substrate": {"formula": "Cu3Ge", "space_group": "Pmmn", "lattice_lengths_A": [4.158, 5.218, 4.519], "face": "(001)", "cells_in_the_ending": 1, "outer_planes_before_relaxing": "CuGe, Cu₂ at 0.8 Å, Cu₂ at 2.3 Å, CuGe at 3.0 Å", "on_the_relaxed_bare_face": "each element's outermost atom lies at a depth of 0.0 Å for Ge and 0.1 Å for Cu", "bare_work_function_eV": 4.7}, "film": {"formula": "Pd3Sn", "space_group": "Pm-3m", "lattice_lengths_A": [3.993, 3.993, 3.993], "face": "(100)", "cells_in_the_ending": 1, "outer_planes_before_relaxing": "Pd₂, PdSn at 2.0 Å", "on_the_relaxed_bare_face": "each element's outermost atom lies at a depth of 0.0 Å for Pd and 1.8 Å for Sn", "note": "The lattice lengths are the unstrained crystal's, and the bare levels the strained film's.", "bare_work_function_eV": 4.99}, "fit": "4 cells of Pd₃Sn(100) on 3 of Cu₃Ge(001), with [010] along [100], in 65.1 Å² and 120 atoms; the film is strained by +4.1% and −2.0% in the plane and −0.8% along its normal", "values": {"work_of_separation_J_per_m2": 3.22, "shortest_distance_across_A": 2.34, "contact_potential_eV": 0.3}, "standard_errors": {}, "definitions": {"work_of_separation_J_per_m2": "The energy to part the interface into two relaxed slabs, with the film still strained.", "shortest_distance_across_A": "The shortest distance between an atom of the substrate and one of the film.", "contact_potential_eV": "The film's work function less the substrate's, on the bare faces that join."}, "search": ["the learned potential PET-MAD, with D3's dispersion, relaxed 32 placings of 4 pairs of endings, and has a work of separation of 3.36 J/m² for this one", "Cu₃Ge ends, before relaxing and in one cell of its face, in CuGe, Cu₂ at 0.8 Å, Cu₂ at 2.3 Å, CuGe at 3.0 Å", "Pd₃Sn ends, before relaxing and in one cell of its face, in Pd₂, PdSn at 2.0 Å"], "other_endings": ["in the same DFT with Cu₃Ge ending in Cu₂, CuGe at 0.8 Å, CuGe at 2.3 Å, which ranks 0.35 J/m² behind: contact potential +0.42 eV and work of separation 2.96 J/m², with a bare work function of 4.57 eV for Cu₃Ge and Pd–Cu nearest across (its joined cell's furthest atom, of Ge, moved 1.14 Å)", "in the same DFT with Cu₃Ge ending in Cu₂, CuGe at 0.8 Å, CuGe at 2.3 Å and Pd₃Sn ending in PdSn, Pd₂ at 2.0 Å, which ranks 1.13 J/m² behind: contact potential −0.37 eV and work of separation 2.16 J/m², with a bare work function of 4.57 eV for Cu₃Ge, a bare work function of 4.20 eV for Pd₃Sn and Sn–Cu nearest across (its joined cell's furthest atom, of Cu, moved 0.33 Å)"], "bonding": "shortest distance across 2.34 Å (Pd–Ge, the film's atom first); contacts within 1.17 times their covalent radii and 0.7 Å of both atoms' shortest: Pd–Ge 13.8 per nm² at 2.34–2.81 Å, Pd–Cu 32.3 per nm² at 2.44–3.02 Å", "structure": {"cell_A": [[4.158, 0.0, 0.0], [0.0, 15.654, 0.0], [0.0, 0.0, 38.4]], "symbols": "Cu Ge Cu Cu Cu Cu Ge Cu Cu Ge Cu Cu Cu Cu Ge Cu Cu Ge Cu Cu Cu Cu Ge Cu Cu Ge Cu Cu Cu Cu Ge Cu Cu Ge Cu Cu Cu Cu Ge Cu Cu Ge Cu Cu Cu Cu Ge Cu Cu Ge Cu Cu Cu Cu Ge Cu Cu Ge Cu Cu Cu Cu Ge Cu Cu Ge Cu Cu Cu Cu Ge Cu Pd Sn Pd Pd Pd Sn Pd Pd Pd Sn Pd Pd Pd Sn Pd Pd Pd Sn Pd Pd Pd Sn Pd Pd Pd Sn Pd Pd Pd Sn Pd Pd Pd Sn Pd Pd Pd Sn Pd Pd Pd Sn Pd Pd Pd Sn Pd Pd", "substrate_atoms": 72, "positions_from_the_learned_potential_A": [[2.08, 2.61, 7.53], [2.08, 0.0, 7.44], [0.0, 1.28, 8.12], [4.16, 3.94, 8.12], [2.08, 1.28, 9.67], [2.08, 3.94, 9.67], [0.0, 2.61, 10.33], [4.16, 0.0, 10.37], [2.08, 2.61, 11.85], [2.08, 15.65, 11.92], [0.0, 1.3, 12.6], [0.0, 3.92, 12.6], [2.08, 1.31, 14.08], [2.08, 3.91, 14.08], [0.0, 2.61, 14.76], [4.16, 15.61, 14.83], [2.08, 2.61, 16.28], [2.08, 15.59, 16.37], [4.16, 1.23, 16.93], [4.15, 3.99, 16.94], [2.08, 1.27, 18.46], [2.08, 3.94, 18.47], [4.15, 2.6, 18.91], [4.16, 0.28, 19.37], [2.08, 7.83, 7.53], [2.08, 5.22, 7.44], [0.0, 6.5, 8.12], [4.16, 9.16, 8.12], [2.08, 6.5, 9.67], [2.08, 9.16, 9.67], [0.0, 7.83, 10.33], [4.16, 5.22, 10.37], [2.08, 7.83, 11.85], [2.08, 5.22, 11.92], [0.0, 6.52, 12.6], [0.0, 9.14, 12.6], [2.08, 6.53, 14.08], [2.08, 9.13, 14.08], [4.16, 7.8, 14.76], [0.0, 5.26, 14.83], [2.08, 7.71, 16.34], [2.08, 5.28, 16.37], [4.16, 6.52, 17.42], [4.16, 9.0, 16.91], [2.08, 6.48, 19.03], [2.08, 9.06, 18.43], [0.0, 8.16, 19.5], [4.16, 4.92, 19.39], [2.08, 13.05, 7.53], [2.08, 10.44, 7.44], [0.0, 11.72, 8.12], [4.16, 14.37, 8.12], [2.08, 11.72, 9.67], [2.08, 14.37, 9.67], [0.0, 13.05, 10.33], [4.16, 10.44, 10.37], [2.08, 13.05, 11.85], [2.08, 10.44, 11.92], [0.0, 11.73, 12.6], [0.0, 14.36, 12.6], [2.08, 11.75, 14.08], [2.08, 14.34, 14.08], [4.16, 13.07, 14.76], [4.16, 10.43, 14.81], [2.08, 13.16, 16.33], [2.08, 10.43, 16.36], [0.0, 11.87, 16.9], [4.15, 14.35, 17.4], [2.08, 11.82, 18.42], [2.08, 14.39, 19.01], [4.16, 12.74, 19.49], [0.01, 10.44, 18.81], [0.0, 8.49, 30.96], [2.08, 10.44, 30.93], [2.08, 8.48, 29.02], [0.0, 10.44, 29.03], [4.15, 8.48, 27.06], [2.08, 10.44, 27.02], [2.07, 8.48, 25.07], [4.15, 10.44, 25.1], [4.15, 8.49, 23.16], [2.07, 10.44, 23.06], [2.08, 8.49, 21.04], [4.15, 10.44, 21.25], [0.0, 4.57, 30.96], [2.08, 6.53, 30.93], [2.08, 4.57, 29.02], [0.0, 6.53, 29.03], [4.15, 4.57, 27.06], [2.08, 6.53, 27.02], [2.07, 4.57, 25.08], [4.15, 6.53, 25.1], [4.15, 4.57, 23.16], [2.07, 6.52, 23.08], [2.07, 4.58, 21.07], [4.15, 6.52, 21.25], [0.0, 0.66, 30.96], [2.08, 2.61, 30.93], [2.08, 0.66, 29.02], [0.0, 2.61, 29.03], [4.15, 0.66, 27.06], [2.08, 2.61, 27.02], [2.08, 0.66, 25.08], [4.15, 2.61, 25.1], [4.15, 0.66, 23.16], [2.07, 2.61, 23.07], [2.08, 0.65, 21.06], [4.15, 2.62, 21.25], [0.0, 12.4, 30.96], [2.08, 14.36, 30.93], [2.08, 12.4, 29.02], [0.0, 14.36, 29.03], [4.15, 12.4, 27.06], [2.08, 14.35, 27.02], [2.08, 12.4, 25.07], [4.15, 14.36, 25.09], [4.15, 12.39, 23.16], [2.07, 14.36, 23.07], [2.08, 12.39, 21.03], [4.15, 14.36, 21.26]], "relaxed_positions_A": [[2.08, 2.61, 7.53], [2.08, 0.0, 7.44], [0.0, 1.28, 8.12], [4.16, 3.94, 8.12], [2.08, 1.28, 9.67], [2.08, 3.94, 9.67], [0.0, 2.61, 10.33], [4.16, 0.0, 10.37], [2.08, 2.61, 11.85], [2.08, 15.65, 11.92], [0.0, 1.3, 12.6], [0.0, 3.92, 12.6], [2.08, 1.31, 14.08], [2.08, 3.91, 14.08], [-0.0, 2.61, 14.79], [4.16, 15.62, 14.83], [2.08, 2.61, 16.32], [2.08, 15.59, 16.44], [4.16, 1.2, 16.98], [4.16, 4.02, 16.98], [2.08, 1.29, 18.53], [2.08, 3.93, 18.53], [4.16, 2.61, 18.94], [4.16, 0.29, 19.44], [2.08, 7.83, 7.53], [2.08, 5.22, 7.44], [0.0, 6.5, 8.12], [4.16, 9.16, 8.12], [2.08, 6.5, 9.67], [2.08, 9.16, 9.67], [0.0, 7.83, 10.33], [4.16, 5.22, 10.37], [2.08, 7.83, 11.85], [2.08, 5.22, 11.92], [0.0, 6.52, 12.6], [0.0, 9.14, 12.6], [2.08, 6.53, 14.08], [2.08, 9.13, 14.08], [4.16, 7.81, 14.79], [-0.0, 5.25, 14.83], [2.08, 7.71, 16.35], [2.08, 5.29, 16.44], [4.16, 6.55, 17.52], [4.16, 9.01, 16.93], [2.08, 6.47, 19.11], [2.08, 9.04, 18.46], [-0.0, 8.19, 19.59], [4.16, 4.93, 19.44], [2.08, 13.05, 7.53], [2.08, 10.44, 7.44], [0.0, 11.72, 8.12], [4.16, 14.37, 8.12], [2.08, 11.72, 9.67], [2.08, 14.37, 9.67], [0.0, 13.05, 10.33], [4.16, 10.44, 10.37], [2.08, 13.05, 11.85], [2.08, 10.44, 11.92], [0.0, 11.73, 12.6], [0.0, 14.36, 12.6], [2.08, 11.75, 14.08], [2.08, 14.34, 14.08], [4.16, 13.07, 14.79], [4.16, 10.44, 14.79], [2.08, 13.17, 16.35], [2.08, 10.44, 16.39], [-0.0, 11.86, 16.92], [4.16, 14.32, 17.51], [2.08, 11.84, 18.46], [2.08, 14.4, 19.11], [4.16, 12.69, 19.58], [-0.0, 10.44, 18.81], [0.0, 8.48, 31.02], [2.08, 10.44, 30.98], [2.08, 8.48, 29.07], [0.0, 10.44, 29.08], [4.15, 8.48, 27.11], [2.08, 10.44, 27.07], [2.08, 8.48, 25.12], [4.15, 10.44, 25.15], [4.15, 8.49, 23.19], [2.08, 10.44, 23.11], [2.08, 8.49, 21.08], [4.15, 10.44, 21.26], [0.0, 4.57, 31.02], [2.08, 6.53, 30.98], [2.08, 4.57, 29.07], [0.0, 6.53, 29.08], [4.15, 4.57, 27.11], [2.08, 6.52, 27.07], [2.08, 4.57, 25.13], [4.15, 6.53, 25.14], [4.15, 4.54, 23.21], [2.08, 6.51, 23.11], [2.08, 4.56, 21.14], [4.15, 6.51, 21.3], [0.0, 0.66, 31.02], [2.08, 2.61, 30.98], [2.08, 0.66, 29.07], [0.0, 2.61, 29.08], [4.15, 0.66, 27.11], [2.08, 2.61, 27.07], [2.08, 0.66, 25.13], [4.15, 2.61, 25.16], [4.15, 0.68, 23.21], [2.08, 2.61, 23.13], [2.08, 0.67, 21.14], [4.15, 2.61, 21.28], [0.0, 12.4, 31.02], [2.08, 14.35, 30.98], [2.08, 12.4, 29.07], [0.0, 14.35, 29.08], [4.15, 12.4, 27.11], [2.08, 14.35, 27.07], [2.08, 12.4, 25.12], [4.15, 14.35, 25.13], [4.15, 12.39, 23.19], [2.08, 14.37, 23.11], [2.08, 12.39, 21.08], [4.15, 14.37, 21.3]], "largest_force_eV_per_A": 0.017}, "run_times": ["structure search with the learned potential PET-MAD and D3 (120 atoms): 183 s on 16 vCPUs (AMD EPYC).", "r²SCAN+rVV10 relaxation of a slab in our DFT code, 7 runs (48 to 120 atoms): 57 to 795 s each on 16 vCPUs (AMD EPYC, Intel Xeon).", "r²SCAN+rVV10 single point of a slab in our DFT code, 7 runs (48 to 120 atoms): 55 to 560 s each on 16 vCPUs (AMD EPYC, Intel Xeon)."]}